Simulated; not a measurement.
{"formula": "Sr2MnZrS5", "space_group": "Cmc2_1", "property": "surface energy and band edges", "of": {"face": "(1 3 0)", "termination": "2 S, with S at 0.78 Å beneath it as cut"}, "method": {"name": "r²SCAN on a slab, with HSE06 for the band edges that are marked so", "program": "dft", "known_error": "Magnets with a gap are untested, and on ten faces of other crystals ionisation energies were on average 0.8 eV too low in r²SCAN and 0.4 eV off in HSE06, and up to 1.7 and 1.1 too low."}, "notes": ["The slab was started in the crystal's magnetic order, and no other was tried at the face.", "The band edges are the crystal's own, and leave out the face's states in the gap.", "The moments are sizes, for each element's outermost atoms, however deep those lie. Each is within a sphere whose radius is about 0.4 of its atom's shortest bond, so a change in that bond at the face changes the value by that alone.", "The cut isn't flat, but goes round some atoms.", "The cut breaks 10.8 Sr–S (2.93 to 3.20 Å), 3.1 Zr–S (2.63 Å) and 1.5 Mn–S (2.37 Å) bonds per nm², besides 1.5 Sr–S (3.65 Å) contacts, for the two new faces together.", "The slab's atoms weren't shaken in DFT, so any distortion that orders the orbitals at the face may have been missed. In our tests with a U on six faces whose ions have a choice of orbitals, shaking lowered two surface energies, by 12 and 23%.", "The slab is bare and stoichiometric. A learned potential (PET-OMat) chose its cut and starting positions, from which r²SCAN relaxed it, with its middle held. A reconstruction may have been missed.", "The remaining notes are on the crystal's structure and ground state.", "r²SCAN can choose the wrong magnetic order, or give one to a crystal that really has none."], "caution": "Some of these results are doubtful; see the notes after them.", "values": {"surface_energy_J_per_m2": 0.64, "ionisation_energy_eV": 5.54, "electron_affinity_eV": 4.49, "ionisation_energy_hse06_eV": 6.06, "electron_affinity_hse06_eV": 4.33, "gap_at_face_eV": 0.59, "filled_surface_states_above_valence_top_eV": 0.46, "tensile_surface_stress_averaged_over_directions_N_per_m": 0.0, "outer_atoms_move_out_from_slab_middle_A": {"S": {"least": -0.34, "greatest": -0.07}}, "moment_within_spheres_of_topmost_atoms_μB": {"Mn": 4.01}, "their_moment_within_spheres_in_the_crystal_μB": {"Mn": 4.02}}, "structure": {"cell": {"a": 3.927, "b": 17.093, "c": 12.513}, "sites": [["Sr", "4a", 0, 0.102, 0], ["Sr", "4a", 0, 0.127, 0.3634], ["Mn", "4a", 0, 0.4418, 0.2301], ["Zr", "4a", 0, 0.2127, 0.6528], ["S", "4a", 0, 0.062, 0.6238], ["S", "4a", 0, 0.2803, 0.014], ["S", "4a", 0, 0.3033, 0.2914], ["S", "4a", 0, 0.3581, 0.6743], ["S", "4a", 0, 0.501, 0.3972]], "relaxed_in": "r²SCAN", "starting_structure": "a calculated one from the Alexandria database", "slab": {"atoms": 108, "thickness_A": 19.4, "surface_cell": {"a": 10.38, "b": 12.51, "gamma": 90.0}}}, "ground_state": {"method": "r²SCAN", "program": "dft", "energy_above_hull_meV_per_atom": 19, "magnetic_order": "antiferromagnetic"}, "notes_on_the_results": {"notes": ["Relaxing moves S atoms by up to 1.7 Å, so the values are of a face that has rearranged, and may no longer end as it was cut.", "The remaining notes are on the crystal's structure and ground state.", "Without a U, the gap in r²SCAN of a compound with moments on an open d shell can be several times too narrow."]}, "run_times": {"this_property": ["The learned potential PET-OMat, first guess at the structure, which DFT may not use (36 atoms): 10 s on 4 vCPUs (AMD EPYC).", "The learned potential PET-OMat, screening and relaxations of candidate slabs, 7 runs: from 11 s (at most 96 atoms) to 4.6 min (at most 200 atoms, 7 faces) on 16 vCPUs, summing to 16 min.", "r²SCAN relaxation in a fixed cell, 6 runs (spin-polarised, cell with vacuum): from 59 s (72 atoms, 6 k-points, 5 steps) to 11 min (108 atoms, 6 k-points, 6 steps) on 16 vCPUs, summing to 23 min.", "r²SCAN single point, 23 runs (spin-polarised): from 17 s (36 atoms, 18 k-points) to 9.7 min (72 atoms, 49 k-points, cell with vacuum) on 16 vCPUs, summing to 64 min.", "r²SCAN single point, 4 runs (spin-polarised, cell with vacuum): from 7.2 min (108 atoms, 28 k-points) to 24 min (144 atoms, 21 k-points) on 32 vCPUs (Intel Xeon), summing to 54 min.", "r²SCAN single point with band energies, 4 runs (spin-polarised): from 12 s (36 atoms, 8 k-points, bands at 1 k-point) to 8.6 min (108 atoms, 9 k-points, bands at 14 k-points, cell with vacuum) on 16 vCPUs (AMD EPYC), summing to 22 min.", "HSE06 single point (36 atoms, 8 k-points, spin-polarised): 68 s on 32 vCPUs (Intel Xeon).", "HSE06 single point, 2 runs (72 atoms, spin-polarised, cell with vacuum): 11 min (6 k-points) and 16 min (4 k-points) on 16 vCPUs.", "Together these used 70 vCPU-hours.", "These runs were for 9 cuts of its faces together."]}}